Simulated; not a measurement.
{"formula": "Na3Y2(BO3)3", "space_group": "Amm2", "property": "refractive index and optical absorption", "method": {"name": "r²SCAN by independent particles, moved to HSE06's gap, without excitons, local fields, phonons or spin–orbit coupling", "program": "dft", "known_error": "In our tests on 54 crystals with direct gaps over 1.2 eV, it missed the refractive index measured below the gap by 3% on average, while Abbe numbers were about a quarter too high, and absorption near the edge was often only half the measured."}, "notes": ["The remaining notes are on the crystal's structure and ground state.", "The gap in r²SCAN is typically 20 to 30% too narrow, by our tests."], "values": {"refractive_index_at_long_wavelengths": 1.71, "electronic_permittivity": 2.91, "refractive_index_at_589_nm": 1.72, "refractive_index_at_589_nm_by_polarisation": {"along a": 1.72, "along b": 1.73, "along c": 1.71}, "birefringence_at_long_wavelengths": 0.019, "birefringence_at_589_nm": 0.02, "abbe_number": 56, "onset_of_direct_absorption_at_1_per_μm_eV": 6.36, "onset_above_band_gap_eV": 0.7, "onset_of_direct_absorption_at_10_per_μm_eV": 7.35, "direct_absorption_at_589_nm_per_μm": 0, "efficiency_of_an_ideal_solar_cell_0.5_μm_thick_by_direct_absorption_percent": 0.0}, "structure": {"cell": {"a": 5.059, "b": 10.964, "c": 6.768}, "sites": [["Na", "2a", 0, 0, 0], ["Na", "2a", 0, 0, 0.4494], ["Na", "2b", 0.5, 0, 0.6959], ["Y", "4e", 0.5, 0.2101, 0.333], ["B", "2b", 0.5, 0, 0.1122], ["B", "4d", 0, 0.2235, 0.6558], ["O", "2b", 0.5, 0, 0.3172], ["O", "4d", 0, 0.1619, 0.2342], ["O", "4e", 0.5, 0.1089, 0.0145], ["O", "8f", 0.2377, 0.1646, 0.6247]], "relaxed_in": "r²SCAN", "starting_structure": "a guess, made by putting other elements into another crystal's structure, and relaxing or resizing it with learned potentials"}, "ground_state": {"method": "r²SCAN", "program": "dft", "energy_above_hull_meV_per_atom": 12, "magnetic_order": "none"}, "notes_on_the_results": {"notes": ["Every transition is moved up by 1.02 eV, which makes the least direct gap 5.65 eV, as in HSE06. That is also its band gap.", "The transition across r²SCAN's least direct gap, at Γ, is forbidden or nearly so: its Kane energy 2|p|²/m is under 0.01 eV. The first transition at that point whose mean Kane energy is 1 eV or more lies 0.69 eV higher.", "Direct absorption that is under 1 per μm, but can still matter in a thick piece, begins at the least direct gap of 5.65 eV.", "Some polarisation reaches 1 per μm at 6.07 eV, and at 6.91 eV all of them do, a spread of 0.84 eV. By axis, it is first reached at 6.07 eV along a, 6.81 eV along b and 6.91 eV along c.", "Up to 13 eV, the mean ε₂, smoothed by 0.1 eV, has a peak of 4.6 at 10.3 eV.", "The onsets share the error of HSE06's gap. In our tests on crystals other than halides to which it gave 4 to 6 eV, HSE06 missed 14 measured band gaps by 0.4 eV on average, nearly always too narrow, and 28 edges of absorption by as much, either way."]}, "run_times": {"this_property": ["HSE06 single point with band energies (17 atoms, 36 k-points, bands at 4 k-points): 21 s on 16 vCPUs (Intel Xeon).", "r²SCAN single point with independent-particle optics (17 atoms, 90 k-points, 111 bands, k·p interpolation between the k-points): 70 s on 4 vCPUs (Intel Xeon).", "r²SCAN single point with independent-particle optics (17 atoms, 90 k-points, 1 k-point for the optics, 40 empty bands): 41 s on 4 vCPUs (Intel Xeon).", "Together these used 13 vCPU-minutes."]}}